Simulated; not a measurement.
{"title": "F₂ adding across the Si–N back bond (to *NH) of (*N)₂(*NH)SiF, on amorphous Si₃N₄ with 4.3 F and 4.3 NH per nm², at site 2", "sort": "addition across a back bond", "process": "chemical etching, by neutral molecules or atoms in a vacuum, with no ions, light or solvent", "equation": "(*N)₂(*NH)SiF + F₂(g) → (*N)₂SiF₂···*NHF", "notation": "A star marks an atom that is bound to the rest of the solid, a dot a dangling bond, and (g) one molecule or atom in the gas.", "surface": "amorphous Si₃N₄ with 4.3 F and 4.3 NH per nm². The values are those of this slab's site 2 alone, and a glass's other sites can differ widely, even with the same formula.", "molecules": ["F₂, fluorine"], "series": [{"series": "A molecule breaks one of a surface atom's bonds (the proton's relay: none; the surface: amorphous Si₃N₄ with 4.3 F and 4.3 NH per nm²; the site: 2; the bond: to *NH (a back bond); the atom's end groups: F; the atom's bonds to the solid: 3)", "what_changes": "the etchant", "here": "F₂"}, {"series": "A molecule breaks one of a surface atom's bonds (the etchant: F₂; the proton's relay: none; the atom's end groups: F; the atom's bonds to the solid: 3; the kind of bond: one to the solid)", "what_changes": "the surface and its site, and where an atom has unlike bonds the one that breaks", "here": "amorphous Si₃N₄ with 4.3 F and 4.3 NH per nm²; site 2; (*N)₂(*NH)SiF; bond to *NH (a back bond)"}, {"series": "A molecule breaks one of a surface atom's bonds (the etchant: F₂; the proton's relay: none; the surface: amorphous Si₃N₄ with 4.3 F and 4.3 NH per nm²; the site: 2; the atom's end groups at first: F; the kind of bond: one to the solid; the earlier steps' gas: HF)", "what_changes": "the number of earlier steps on that atom", "here": "0, (*N)₂(*NH)SiF, bond to *NH (a back bond)"}], "method": {"slab": "The slab was cut from a glass that learned NEP potentials quenched from the melt, and that r²SCAN+rVV10 relaxed to zero stress. Its lower part is held, and the cut bonds there are capped with H. The learned PET-MAD-S 1.6 annealed both the glass and the slab's top, and r²SCAN+rVV10 then chose among several forms. For this record DFT relaxed all but the 39 held atoms of the slab's 95 (Si₃₁N₄₁H₁₈F₅), in a periodic cell of 10.73 by 10.87 Å at 87° (1.16 nm²) that is 22.5 Å high. The cell's sides and the held atoms' places were set beforehand, with our DFT code, another plane-wave PAW code.", "dft": "Plane-wave PAW DFT in VASP 6.6.1, with a cutoff of 500 eV, the Γ point alone, Gaussian smearing of 0.01 eV and a dipole correction. Each gas is one molecule in a box, at the same cutoff. The PAW datasets are VASP's F_GW_new, H_GW, N_GW_new and Si, whose projectors are applied in real space on slabs. Structures were converged on r²SCAN+rVV10's own forces, to 0.03 eV/Å unless a doubt says otherwise, by our optimiser, in which a learned potential only chooses the next point. Each energy is then a single point from a fresh start, with its total moment held at a whole number. Where a closed shell on a slab had orbitals that polarise easily, or a narrow gap, a start with opposed moments was tried too, and a triplet if that won, if the gap was narrow or, in r²SCAN+rVV10, if one atom had filled and empty levels close together. A molecule with a small gap was tried at other total moments. Other methods began from r²SCAN+rVV10's moments, and on a slab kept an open shell's total. The lowest state is given, and that search can miss a lower one. The values in HSE06-D3(BJ), rev-vdW-DF2 and RPBE are such single points on r²SCAN+rVV10's structures, and not those methods' own minima or saddles. RPBE has no dispersion term, so can put a state that dispersion binds, as it does a large adsorbed molecule, far too high. Short launches in RPBE start each run, seed its spins, and print the charges of r²SCAN+rVV10's orbitals, which they then hold still. Their energies and forces, of which VASP can warn, aren't used. HSE06's exact exchange is on VASP's coarser grid (PRECFOCK = Fast), which by an estimate puts about 1% of such cases off by 0.02 to 0.05 eV, or over 10% of a small value.", "search": "Paths were searched with the potential PET-MAD (PET-MAD-S 1.6, learned from r²SCAN without spin), with D3(BJ) added. From 1 choice of reacting atoms it relaxed 80 poses with the bonds half made, tried to climb from 3 of them to saddles, and drove the bonds from 26 other starts, and found 0 paths. A path, or another reaction altogether, may exist. Beside those counts, a second search from 22 new starts, with another learned potential, offered DFT no further path. Paths that begin after some other reaction were refused. Products with no other broken bond were also sought from every side of the bond. A further try sought open lines along which to lead the etchant to the bond, but none looked promising in PET-MAD, so DFT followed none.", "zero_point_terms": "They are harmonic, from the vibrations of 9 atoms at and around the reacting bonds, with all the others held. DFT's are from central differences of 0.03 Å, which soften the turning of an X–H, so that a free H₂'s or HF's reads up to about 200i cm⁻¹. "}, "known_errors": ["Where 17 saddles from the same search were set against experiments, mostly for small molecules on silicon and metals, r²SCAN+rVV10's energy from the gas was off by 0.38 eV on average (70% of their mean size), and too low in 16. Against seven measured activation energies of eliminations from silanes, halodisilanes and germanes in the gas, r²SCAN+rVV10 with zero-point terms was off by 0.18 eV on average (8%), and missed our mark on the changes between like reactions (0.28 eV off, or about 100% of their mean size). On those molecules ωB97M-V (7%) and CCSD(T) (5%) met our marks. The highest step of one atom's removal didn't predict the measured activation energies of eight whole etches of Si and SiO₂, and missed our mark. Three of those, all by halogens or their atoms, had a stage for which no path to a stable product was found, and the other five were off by 0.8 eV on average (about 80%). These checks, and any counts of repeated searches, are from calculations in our DFT code, another code. The quickest 26 of 28 steps that were searched afresh in both codes had the same sort of outcome, though in one a search found only a part of the path. Their r²SCAN+rVV10 barriers and other energies differed by a mean 0.018 eV (under 2%), and by at most 0.05 eV but for two reaction energies (0.13 and 0.28 eV), whose searches probably found different products. The other 2 weren't compared.", "In a random 44 steps with a whole barrier, a harder search from another seed moved that by a mean 0.04 eV (3%), and lowered no highest saddle by over 0.05 eV, but in two it found only a barrier 0.3 or 0.5 eV (5 or 48%) higher. Of eight with a partial or stray path, it lowered one by 1.05 eV (75% of those barriers' mean). Of 11 with no barrier, it gave a saddle in one. ", "Energies are electronic ones, extrapolated to no smearing, with no zero-point, thermal or entropy terms and no spin–orbit coupling. They hold for this slab and coverage, and the slab's size wasn't varied for this case."], "doubts": ["In this step both of the molecule's halves form new bonds. A step in which one atom is taken and the rest escapes as a radical wasn't searched, and may be easier.", "This is one patch of 1.2 nm² of one glass, whose sites differ from each other and from other patches'. Its top has tetrahedra that share an edge, which may be unusually reactive.", "Some of these results are doubtful; see the notes after them."], "reacting_bonds": {"mechanism_searched": "The reacting Si atom gains F, and its N gains F. The learned potential found no product in which those two stay apart, so they may keep a dative bond (···).", "where_the_product's_search_began": "directly", "bonds_to_form": ["Si62–F96", "N68–F97"], "bonds_to_break": ["F96–F97"], "bonds_free_to_break_or_stay": ["Si62–N68"]}, "outcome": "No path for this step was found, so the barrier is unknown. The search ended thus: “The search with the potential found no path.” The product is the lowest that a separate search with the potential found, relaxed by DFT. That was the first search's, and one with just the named bonds changed was then found.", "values": [{"quantity": "barrier", "definition": "No path was found.", "eV": null}, {"quantity": "reaction energy, with further reactions", "definition": "The energy of the surface after the step less that of the reactants apart. It's negative where the step releases energy. It isn't that of the equation as written, since other bonds have changed too (in the surface after the step, Si46–N55 and N48–Si62 parted).", "eV": {"r²SCAN+rVV10": -5.16, "HSE06-D3(BJ)": -4.85, "rev-vdW-DF2": -4.85, "RPBE": -4.57}, "agreement": "The slab's 3 methods with dispersion agree on the sign, and span 0.31 eV, or 6% of r²SCAN+rVV10's value. RPBE, without dispersion, has the same sign as r²SCAN+rVV10.", "zero_point_term_to_add_eV": {"r²SCAN+rVV10": 0.09}}, {"quantity": "reaction energy to the lowest product found", "definition": "The same equation's energy, to the lowest product of a separate search over sites and conformers, which a learned potential proposed and DFT relaxed. No path to that product was calculated. This case's series take this value. Its route or site: directly. In it Si62 is bonded to F92, F96, N56, N68 and N48; N68 is bonded to H87, F97, Si62 and Si46; F96 is bonded to Si62 and Si31; F97 is bonded to N68. In the lowest product F96 bridges Si31 and Si62, which the equation doesn't show.", "eV": {"r²SCAN+rVV10": -2.24, "HSE06-D3(BJ)": -2.03, "rev-vdW-DF2": -2.09, "RPBE": -1.16}, "agreement": "The slab's 3 methods with dispersion agree on the sign, and span 0.21 eV, or 9% of r²SCAN+rVV10's value. RPBE, without dispersion, has the same sign as r²SCAN+rVV10."}], "states": {"about": "All of these are r²SCAN+rVV10's, unless a key names another method. An atom's number is its place in the cell, and a bonded neighbour is any atom within about 1.3 times the sum of the covalent radii, which at a saddle can be a mere contact. Energies count from the surface before the step, with any arriving gas far away. Stiff vibrations are the harmonic ones above 1300 cm⁻¹, of the atoms around the reacting bonds alone. A slab's gap and edges are those of the whole thin slab at its k-points, surface states and underside included, so they aren't the material's own. Where a molecule has no bound empty level, its LUMO is a state of its box. The dipole is the whole cell's, and is positive where its positive end is on top. Bader's charges are from VASP's smooth valence density, in basins that critic2 found, and in tests lay up to 0.23 e from those of our DFT code (about 6% of Si's, and 10% of H's). ", "in_order": [{"state": "the surface before the step", "is": "a minimum", "lengths_Å": {"Si62–N68": 1.69}, "stiff_vibrations_per_cm": [3590], "bonded_neighbours_Å": {"Si62": "F92 1.59, N68 1.69, N56 1.80, N48 1.84", "N68": "H87 1.01, Si62 1.69, Si46 1.71"}, "bader_charges_e": {"Si62": 3.12, "N68": -1.99}, "gap_eV": {"r²SCAN+rVV10": 4.04, "HSE06-D3(BJ)": 4.96}, "band_edges_from_the_vacuum_eV": {"r²SCAN+rVV10": {"highest_filled": -6.24, "lowest_empty": -2.2}, "HSE06-D3(BJ)": {"highest_filled": -6.93, "lowest_empty": -1.96}}, "dipole_e_Å": -0.63, "angles_deg": {"Si62–N68–Si46": 113}}, {"state": "the arriving gas", "is": "a molecule of F₂", "lengths_Å": {"F96–F97": 1.4}, "bonded_neighbours_Å": {"F96": "F97 1.40", "F97": "F96 1.40"}, "bader_charges_e": {"F96": 0.0, "F97": 0.0}, "homo_lumo_gap_eV": {"r²SCAN+rVV10": 4.66, "HSE06-D3(BJ)": 7.13}}, {"state": "the surface after the step", "is": "a minimum", "energy_eV": -5.16, "lengths_Å": {"Si62–F96": 1.58, "N68–F97": 1.46, "F96–F97": 2.95, "Si62–N68": 1.74}, "stiff_vibrations_per_cm": [3427], "bonded_neighbours_Å": {"Si62": "F92 1.58, F96 1.58, N56 1.69, N68 1.74", "N68": "F97 1.46, Si62 1.74, Si46 1.76", "F96": "Si62 1.58", "F97": "N68 1.46"}, "bader_charges_e": {"Si62": 3.2, "N68": -1.22, "F96": -0.84, "F97": -0.37, "sum over the atoms from the gas": -1.21}, "gap_eV": {"r²SCAN+rVV10": 3.65, "HSE06-D3(BJ)": 4.91}, "band_edges_from_the_vacuum_eV": {"r²SCAN+rVV10": {"highest_filled": -6.59, "lowest_empty": -2.94}, "HSE06-D3(BJ)": {"highest_filled": -7.28, "lowest_empty": -2.37}}, "dipole_e_Å": -0.78, "other_bonds_since_the_reactants": "Si46–N48 and N55–H87 formed, and Si46–N55, N48–Si62 and N68–H87 parted"}]}, "structures": {"about": "Positions in Å of the reacting groups and the atoms that hold them, with the vacuum along +z. The minima and saddles are r²SCAN+rVV10's. The slab is periodic in its plane, so two bonded atoms may be printed a cell apart.", "the surface before the step": "Si46 7.83 -0.53 11.52; N48 7.79 2.45 11.42; N56 4.75 1.27 12.22; Si62 6.47 1.75 12.49; N68 7.38 0.38 12.89; H87 7.42 -0.08 13.78; F92 6.31 2.78 13.69", "the surface after the step": "Si46 7.75 0.41 11.22; N48 8.13 2.13 11.17; N56 4.53 1.13 12.36; Si62 5.82 1.11 13.46; N68 7.15 0.17 12.86; H87 8.17 -1.69 13.76; F92 6.23 2.59 13.84; F96 5.40 0.42 14.82; F97 8.19 0.35 13.86"}, "notes_on_the_results": {"doubts": ["By the surface after the step, Si46–N55, N48–Si62 and N68–H87 parted too. The equation doesn't show that, and the energies include it."]}, "run_times": ["search for the lowest product with the learned potential PET-MAD and D3(BJ), 2 runs (97 atoms): 260 to 350 s each on 16 vCPUs (Intel Xeon).", "search for the step's paths with the learned potential PET-MAD and D3(BJ), 2 runs (97 atoms): 3,180 to 7,045 s each on 16 vCPUs (AMD EPYC, Intel Xeon).", "starts for a second search with the learned potential PET-MAD and D3(BJ), 2 runs (97 atoms): 428 to 601 s each on 8 vCPUs (AMD EPYC, Intel Xeon).", "searches for saddles and their ends with a learned potential, and not DFT, 2 runs (97 atoms): 161 to 373 s each on one shared H100.", "r²SCAN+rVV10 relaxation in VASP, with the learned potential PET-MAD choosing the steps (95 atoms): 328 s on 16 vCPUs (AMD EPYC).", "r²SCAN+rVV10 single point in VASP, after a rough start in RPBE, 11 runs (95 to 97 atoms): 137 to 501 s each on 32 vCPUs (AMD EPYC, Intel Xeon).", "r²SCAN+rVV10 relaxation of a molecule in VASP, with the learned potential PET-MAD choosing the steps (2 atoms): 123 s on 8 vCPUs (AMD EPYC).", "r²SCAN+rVV10 single point of a molecule in VASP, after a rough start in RPBE (2 atoms): 95 s on 8 vCPUs (AMD EPYC).", "r²SCAN+rVV10 relaxation in VASP, with the learned potential PET-MAD choosing the steps, 8 runs (95 to 97 atoms): 179 to 1,990 s each on 32 vCPUs (AMD EPYC, Intel Xeon).", "rev-vdW-DF2 single point of a molecule in VASP, after a rough start in RPBE (2 atoms): 82 s on 8 vCPUs (AMD EPYC).", "RPBE single point of a molecule in VASP, after a rough start in RPBE (2 atoms): 48 s on 8 vCPUs (AMD EPYC).", "HSE06-D3(BJ) single point of a molecule in VASP, after a rough start in RPBE (2 atoms): 30 s on 8 vCPUs (AMD EPYC).", "rev-vdW-DF2 single point in VASP, after a rough start in RPBE, 6 runs (95 to 97 atoms): 131 to 183 s each on 16 vCPUs (AMD EPYC, Intel Xeon).", "RPBE single point in VASP, after a rough start in RPBE, 6 runs (95 to 97 atoms): 101 to 152 s each on 16 vCPUs (AMD EPYC, Intel Xeon).", "HSE06-D3(BJ) single point in VASP, after a rough start in RPBE, 6 runs (95 to 97 atoms): 173 to 304 s each on 32 vCPUs (AMD EPYC, Intel Xeon).", "r²SCAN+rVV10 force constants by finite differences in VASP, 5 runs (95 to 97 atoms): 1,925 to 3,067 s each on 32 vCPUs (AMD EPYC, Intel Xeon).", "r²SCAN+rVV10 force constants by finite differences in VASP (2 atoms): 323 s on 8 vCPUs (AMD EPYC).", "r²SCAN+rVV10 search for saddles and their ends in VASP, with the learned potential PET-MAD choosing the steps (97 atoms): 8,023 s on 32 vCPUs (AMD EPYC).", "search for open lines to the bond with the learned potential PET-MAD and D3(BJ) (97 atoms): 1,043 s on 16 vCPUs (AMD EPYC).", "search for an intact product with the learned potential PET-MAD and D3(BJ) (97 atoms): 778 s on 16 vCPUs (AMD EPYC)."]}